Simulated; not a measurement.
{"formula": "K2GeSe3", "space_group": "P-1", "property": "point defect", "of": {"defect": "Ba on K's site", "site": ["K", "2i", 0.1004, 0.2023, 0.1176]}, "method": {"name": "HSE06 supercell at one k-point, with the atoms held where r²SCAN+rVV10 left them after a search in PBEsol, and corrected for its size", "program": "VASP 6.6.1, with our DFT code for the band gap and the permittivities, and pydefect 0.10.1 for the correction", "known_error": "Twenty donors' levels were 0.13 eV from measured ones on average, but the eight deeper than 0.1 eV were 0.3 off and the worst 1.2."}, "notes": ["Charges from +1 to −1 were calculated, in a supercell of 48 atoms whose images lie 11.6 Å apart. There, at one mean-value k-point, away from Γ, VASP relaxed twelve defect structures with PBEsol, and then, with r²SCAN+rVV10, the best at each charge that the defect held. A relaxation stops, often at its first step in the second functional, once it is predicted to gain under 4 meV more in the first or 8 meV in the second, and that gain is counted. One that runs out of steps may have up to 50 meV left. The size correction (after Kumagai and Oba) uses a static permittivity of 6.7 to 8.1 by axis. Of two sites it is on the one that is lowest at a charge of +1, by 0.01 eV in PBEsol. Its other charges were started only there, and on another site its levels may differ.", "This Ba has its usual valence at a charge of +1, so at −1 the last electrons may be trapped on the host's atoms beside it. Only the nearest neighbours are listed, so longer bonds may be left out.", "The remaining notes are on the crystal's structure and ground state.", "The gap in r²SCAN+rVV10 is typically 20 to 30% too narrow, by our tests."], "caution": "Some of these results are doubtful; see the notes after them.", "values": {"host_band_gap_eV": 2.67, "stable_charges": null, "transition_levels": [{"charges": "+1/-1", "above_valence_band_eV": null, "below_conduction_band_eV": null}]}, "structure": {"cell": {"a": 6.811, "b": 7.371, "c": 8.497, "alpha": 74.47, "beta": 72.64, "gamma": 66.77}, "sites": [["K", "2i", 0.1004, 0.2023, 0.1176], ["K", "2i", 0.3563, 0.5368, 0.3146], ["Ge", "2i", 0.3594, 0.0596, 0.6872], ["Se", "2i", 0.1564, 0.3874, 0.716], ["Se", "2i", 0.2761, 0.9552, 0.4705], ["Se", "2i", 0.3708, 0.8132, 0.921]], "relaxed_in": "r²SCAN+rVV10", "starting_structure": "a calculated one from the Materials Project"}, "ground_state": {"method": "r²SCAN+rVV10", "program": "our DFT code", "energy_above_hull_meV_per_atom": 0, "magnetic_order": "none"}, "notes_on_the_results": {"notes": ["VASP then ran HSE06 on three of the defect's structures and on the perfect cell, with the atoms held. Those are the states that were stable in r²SCAN or might become so, and the hybrid hasn't tested any other charge. The valence-band top is the perfect cell's highest level, moved by r²SCAN's step from its k-point to the true top, and the gap of 2.7 eV is HSE06's by our DFT code.", "As the Fermi level rises through the gap, the defect's charge seems to go from +1 to −1. (+1/−1) isn't settled: at a charge of 0, the study in r²SCAN, with self-interaction taken out, traps its electron, and the hybrid binds it less than that study does, and by under 0.6 eV if at all, on a structure from that study. Whatever that state's energy, the charges +1 and −1 cross 2.20 eV above the valence-band top and 0.46 eV below the conduction-band bottom, so the donor level is at least that deep. The charge of −1 may not be stable at all, since the state at a charge of 0 may lie lower.", "Counting from the valence-band top, the study from r²SCAN+rVV10's energies, in the same gap, has (+1/0) at 1.87 eV; (0/−1) unsettled at 2.28 eV. That study's energy at a charge of 0 isn't plain r²SCAN's, whose self-interaction tends to spread a carrier. The trapped electron's energy is taken from its orbital, as calculated in the same structure without that carrier. Not all of that study's levels are settled.", "At a charge of +1, it has 7 Se at 3.23 to 3.74 Å and 1 Ge at 3.84 Å, where K had 7 Se at 3.28 to 3.87 Å and 1 Ge at 3.79 Å. At a charge of −1, it has 7 Se at 3.12 to 3.71 Å and 1 Ge at 3.69 Å, where K had 7 Se at 3.28 to 3.87 Å and 1 Ge at 3.79 Å, and one Se atom has moved 0.7 Å away from the defect's site.", "With self-interaction taken out, the study in r²SCAN traps an electron 0.80 eV from the conduction-band bottom, at a charge of 0. Methods can differ by half an eV or more on such a carrier, even on one structure.", "These further numbers aren't settled. A state at a charge of 0 isn't counted, since a carrier is bound less than in r²SCAN with its self-interaction taken out. If it is counted, then by HSE06's own states, at +1, 0 and −1, the metastable (+1/0) lies 0.38 eV below the conduction-band bottom.", "HSE06 often makes so wide a gap too narrow, by a few tenths of an eV or, in the widest, by over 2 eV, so levels may lie further from one edge or both than is given, and one just inside the true gap may be missed."]}, "run_times": {"this_property": ["Our DFT code, r²SCAN single point, 2 runs (12 atoms): 11 s (36 k-points) and 33 s (120 k-points) on 4 vCPUs (Intel Xeon 6975P-C).", "Our DFT code, r²SCAN single point with band energies, 2 runs (12 atoms): 13 s (60 k-points, bands at 4 k-points) and 25 s (36 k-points, bands at 106 k-points) on 4 vCPUs.", "Our DFT code, r²SCAN single point with band energies, 2 runs (12 atoms, 36 k-points): 9 s (bands at 45 k-points) and 24 s (bands at 53 k-points) on 16 vCPUs (AMD EPYC).", "Our DFT code, HSE06 single point with band energies (12 atoms, 36 k-points, bands at 3 k-points): 1.9 min on 32 vCPUs (AMD EPYC).", "Our DFT code, r²SCAN DFPT Γ-point phonons, permittivity and Born charges with their ground state (12 atoms, 48 k-points, further k-points of its own for the field's response): 46 s on 16 vCPUs (AMD EPYC).", "pydefect, finite-size charge corrections, 20 runs: 2 to 3 s each on 4 vCPUs (AMD EPYC), summing to 46 s.", "Its runs, timed or not, include those on the perfect crystal, and the semilocal search for the defect's structures."]}}